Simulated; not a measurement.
{"property": "capture of carriers at a defect's level", "host": "4H-SiC", "formula": "SiC", "space_group": "P6_3mc", "defect": "vanadium (V, which isn't a vacancy) on a site of Si next to a vacancy of Si", "symbol": "V_Si–v_Si", "level": "(-1/-2)", "lies_on": "the hexagonal site of Si and the quasi-cubic site of Si", "series": ["Capture at the levels of V_Si–v_Si in 4H-SiC", "Capture at the (-1/-2) level of V_Si in 4H-SiC, alone and with a neighbouring defect", "Capture at the (-1/-2) level of v_Si in 4H-SiC, alone and with a neighbouring defect"], "method": "Every value is calculated by DFT, and not measured, in our plane-wave PAW DFT code. Each is under its method's name: the screened hybrid HSE06; DD-r²SCAN, which is r²SCAN with a share of 1/ε∞ = 0.151 of unscreened exact exchange; the middle-range hybrid HISS; or plain r²SCAN, whose gap is too narrow. The cell has 160 sites, on r²SCAN's lattice, with a shifted 2×2×2 k-mesh and smooth cutoffs centred on 390 eV (HSE06, DD-r²SCAN, HISS and r²SCAN). Each charge's start came from a search of many sites, shapes and spins in r²SCAN and HSE06, on an earlier build. HSE06 relaxed those starts. To find two states that a downhill path joins, one charge's structure is then given the other charge and relaxed. Each method relaxed both states at those spins, and followed each along the line through the minima, with closed shells kept unpolarised. Lower electronic states were searched for at both minima's structures, and not at the other points. The points take a looser SCF tolerance than the default, which moved a test's energy by under 0.2 meV. Where the carrier leaves its orbital on the defect, the difference of the two curves is extended as a straight line. Levels have Kumagai and Oba's correction (Phys. Rev. B 89, 195205), and count from that method's own band edges. The ions beyond the cell are added, as a second vibration that a point charge displaces, to the relaxation energies, Huang–Rhys factors, light, barriers and cross-sections. Cross-sections follow Alkauskas, Yan and Van de Walle (Phys. Rev. B 90, 075202), on each method's anharmonic curves. All take HSE06's electron–phonon coupling with the bands within 26 meV of the edge, uncorrected for the cell's charge, and a point charge's Sommerfeld factor at HSE06's harmonic mean mass. That analysis is by our own code. There is no spin–orbit coupling, dispersion term, vibrational entropy or narrowing of the gap by vibrations.", "lab_check": {"result": "This kind missed most of the marks that were set before it was compared with measurements. Only its levels passed. The figures are HSE06's, mostly for Si, Ge and GaN, and no gate oxide or silicon nitride was checked.", "levels": "Passed in HSE06 and DD-r²SCAN, and missed in the other two. 55 of 57 were found, and missed by 0.13 eV on average (10% of the gap), and by up to 0.67. DD-r²SCAN's missed by 0.13, HISS's by 0.18 and r²SCAN's by 0.28. Differences within a host missed by 0.14 eV, which is 90% of their mean size, though those over 0.2 eV had the right sign in 93% of pairs. The only three in oxides (Ga₂O₃ and ZnO) were all about 0.4 eV too shallow (34 to 71% of their depth). HSE06's gaps of GaN and AlN are 8% too narrow, and the other hybrids' 5 to 16% too wide. Oxides' gaps may be further off.", "relaxation_energies": "Missed. 20 were too large by 0.17 eV on average (53% of the measured mean), as an offset and not a factor, and the other hybrids' were larger still. In GaN about 0.07 eV of that comes from how the measured ones are defined. Changes within a host were good to 28%, and those over 0.1 eV had the right sign in 96% of pairs. Ten phonon energies were 37% too low, largely as they leave out the ions beyond the cell.", "light": "Missed. All 16 energies were too low, by 0.45 eV on average (17%; DD-r²SCAN's missed by 12% and HISS's by 11%) and by up to 1.3 in ZnO, though changes over 0.2 eV within a host all had the right sign. Ten widths in GaN were within 11% on average, but their order was unreliable.", "cross_sections": "Missed badly. 30 of 44 got a value. The 16 that release under three times their relaxation energy were off by a median factor of 10, and by up to 10⁵. The other 14 were off by a median factor of about 6,000, and by up to 10¹⁰ or more, nearly all too low, as were all 7 at attractive centres.", "barriers": "Missed. The cross-sections' own had a value for only 11, which missed by 0.02 eV on average, or as much as their size. Of the 16 classical barriers on the curves, 8 were under 0.1 eV, and the rest were 0.12 to 2.3 eV. So a high barrier or a small cross-section here doesn't show that the real capture is slow."}, "known_error": "A random sample, of 69 levels of 25 defects, was repeated in HSE06 in a cell about twice as large, at one k-point. In gaps over 2 eV the levels moved by 0.3% of the gap on average, the relaxation energies by 1.5% of their mean and the barriers by 5% of theirs. In narrower gaps those were 1.3%, 7% and 27%, the last mostly in a few cases. Cross-sections typically moved under twofold, but at worst by over 10⁵ (in Ge). By the later, fuller set of those repeats, about one in nine distances between the minima, and one in seven Huang–Rhys factors, moved by 10% or more. Searching 26 crossings in all coordinates changed their barriers by about 20% of their mean, and lowered 5 by over 0.1 eV. In a small cell, VASP's HSE06 repeated 172 sums of the two relaxation energies to 0.3% of their mean in the wider gaps, and to 0.5% in the narrower. In one more it ended in another electronic state, and was 55% higher. A barrier that rests on an extended curve is rough. Searching 61 defects again, with three times the random moves, found a lower state at 7 of their 183 stable charges (4%).", "definitions": "Q is the mass-weighted distance along the straight line from the higher charge's minimum (x = 0) to the lower's (x = 1). A charge's relaxation energy is its energy at the other's structure above its own minimum. Its phonon energy is from the cell's curvature along Q about that minimum, and its Huang–Rhys factor counts the phonons in its relaxation. A barrier on the curves is the least classical energy at which the two states meet, with the carrier at its band's edge. Tunnelling or a crossing off the line can make a real activation energy far lower, and a repulsive centre's field adds to it. Marcus's is (released − λ)²/4λ, for the mean relaxation energy λ, where the two are within twofold. A capture is inverted if it releases more than the final charge's relaxation energy. Light's energies are vertical ones, between the level and that band's edge. They're given where they lie in the gap and both charges keep the carrier on the defect, and don't show that it glows. A width is at half height, for a Gaussian. It takes one vibration along the line for all those in the cell, and so is narrower than they would give wherever soft and stiff ones both take part. A cross-section is for direct capture by many phonons alone, into one final structure, and is the coefficient over √(3kT/m), with the density-of-states mass. It leaves out capture through excited or hydrogen-like states, other vibrations, Auger capture and light, so a real one can be far larger. The carrier is taken to be in its band, though many oxides trap holes by themselves. A host's atom between the sites, with an empty site beside it, has sometimes just swung aside by about 1 Å, with its bonds whole. A small v is a vacancy.", "notes_with_values_in_HSE06_unless_they_name_another_method": ["Some of these results are doubtful; see the notes after them."], "band_gap_eV": {"HSE06": 3.14, "DD-r²SCAN": 3.5, "HISS": 3.68, "r²SCAN": 2.61}, "level_above_valence_band_eV": {"HSE06": 2.31, "DD-r²SCAN": 2.47, "HISS": 2.65, "r²SCAN": 1.94}, "distance_between_the_minima_u½Å": {"HSE06": 1.23, "DD-r²SCAN": 1.21, "HISS": 1.3, "r²SCAN": 1.17}, "longest_move_of_an_atom_Å": {"HSE06": 0.11, "DD-r²SCAN": 0.1, "HISS": 0.12, "r²SCAN": 0.11}, "part_of_each_relaxation_energy_from_ions_beyond_the_cell_eV": 0.09, "states": [{"charge": -1, "net_spin_μB": 2, "structure_in_HSE06": "One V lies on a 4-fold site of Si, with 4 C at 1.76 to 2.01 Å. A 4-fold site of Si is empty, 2.99 Å from the V.", "relaxation_energy_eV": {"HSE06": 0.37, "DD-r²SCAN": 0.38, "HISS": 0.43, "r²SCAN": 0.33}, "phonon_energy_meV": {"HSE06": 38, "DD-r²SCAN": 38, "HISS": 39, "r²SCAN": 38}, "Huang_Rhys_factor": {"HSE06": 8.1, "DD-r²SCAN": 8.4, "HISS": 9.4, "r²SCAN": 7.0}}, {"charge": -2, "net_spin_μB": 1, "structure_in_HSE06": "One V lies on a 4-fold site of Si, with 4 C at 1.76 to 2.07 Å. A 4-fold site of Si is empty, 2.88 Å from the V.", "relaxation_energy_eV": {"HSE06": 0.39, "DD-r²SCAN": 0.44, "HISS": 0.49, "r²SCAN": 0.33}, "phonon_energy_meV": {"HSE06": 43, "DD-r²SCAN": 46, "HISS": 46, "r²SCAN": 40}, "Huang_Rhys_factor": {"HSE06": 7.9, "DD-r²SCAN": 8.3, "HISS": 9.6, "r²SCAN": 6.8}}], "electron_capture": {"reaction": "V_Si–v_Si(-1) + e⁻ → V_Si–v_Si(-2)", "centre": "repulsive", "energy_released_eV": {"HSE06": 0.83, "DD-r²SCAN": 1.03, "HISS": 1.03, "r²SCAN": 0.66}, "barrier_rests_on_an_extended_curve_in": "HSE06, DD-r²SCAN, HISS and r²SCAN", "Marcus's_barrier_eV": {"HSE06": 0.13, "DD-r²SCAN": 0.24, "HISS": 0.18, "r²SCAN": 0.09}, "emitted_light_eV": {"HSE06": 0.44, "DD-r²SCAN": 0.59, "HISS": 0.54, "r²SCAN": 0.33}, "its_width_at_0_K_eV": {"HSE06": 0.33, "DD-r²SCAN": 0.39, "HISS": 0.4}, "absorbed_light_that_frees_the_carrier_eV": {"HSE06": 1.2, "DD-r²SCAN": 1.41, "HISS": 1.46, "r²SCAN": 0.99}, "direct_multiphonon_cross_section_at_300_K_cm²": {"HSE06": 4.7e-19, "DD-r²SCAN": 1.9e-19, "HISS": 4.5e-19, "r²SCAN": 1.1e-18}, "its_range_among_the_hybrids_in_decades": 0.4, "in_HSE06": {"coupling_eV_per_u½Å": 0.012, "coupling_taken_at": "V_Si–v_Si(-2)", "Sommerfeld_factor_at_300_K": 0.014, "coefficient_at_300_K_cm³_per_s": 9.3e-12, "cross_section_cm²": {"150 K": 9e-20, "450 K": 1.3e-18}, "its_activation_energy_near_300_K_eV": 0.06}}, "hole_capture": {"reaction": "V_Si–v_Si(-2) + h⁺ → V_Si–v_Si(-1)", "centre": "attractive", "energy_released_eV": {"HSE06": 2.31, "DD-r²SCAN": 2.47, "HISS": 2.65, "r²SCAN": 1.94}, "barrier_rests_on_an_extended_curve_in": "HSE06, DD-r²SCAN and r²SCAN", "barrier_on_the_curves_eV": {"HSE06": "over 2.5", "DD-r²SCAN": "over 2.5", "HISS": "over 2.5", "r²SCAN": "over 2.5"}, "Marcus's_barrier_eV": {"HSE06": 2.44, "DD-r²SCAN": "over 2.5", "HISS": "over 2.5", "r²SCAN": 1.99}, "emitted_light_eV": {"HSE06": 1.94, "DD-r²SCAN": 2.09, "HISS": 2.23, "r²SCAN": 1.62}, "its_width_at_0_K_eV": {"HSE06": 0.34, "DD-r²SCAN": 0.35, "HISS": 0.36, "r²SCAN": 0.33}, "absorbed_light_that_frees_the_carrier_eV": {"HSE06": 2.7, "DD-r²SCAN": 2.91, "HISS": 3.14, "r²SCAN": 2.28}, "doubts_on_the_cross_section": "In HSE06 the capture releases over three times its relaxation energy, where one vibration gives far too little, and other routes usually take over. An attractive centre often captures much faster through its hydrogen-like states.", "direct_multiphonon_cross_section_at_300_K_cm²": {"HSE06": "under 1e-24", "DD-r²SCAN": "under 1e-24", "HISS": "under 1e-24", "r²SCAN": "under 1e-24"}, "in_HSE06": {"coupling_eV_per_u½Å": 0.0089, "coupling_taken_at": "V_Si–v_Si(-1)", "Sommerfeld_factor_at_300_K": 27.0}}, "agreement_between_methods": {"the_level_lies": {"in the gap's upper half": "HSE06, DD-r²SCAN, HISS and r²SCAN"}, "the_lower_barrier_on_the_curves_is": {"the electron's": "HSE06, DD-r²SCAN, HISS and r²SCAN"}, "the_electron's_capture_is": {"inverted": "HSE06, DD-r²SCAN, HISS and r²SCAN"}, "the_hole's_capture_is": {"inverted": "HSE06, DD-r²SCAN, HISS and r²SCAN"}, "range_of_λ_among_the_hybrids_as_percent_of_its_mean": 19}, "atoms_in_HSE06": {"orbital_that_takes_the_carrier": "By Löwdin's projections at x = 0.5 and one k-point, which can make like atoms differ, it has 40% on C7 (mostly p) and 28% on C6 (mostly p), and 4% on the half of the atoms that is furthest from the defect.", "bonds_and_near_distances_that_change_most_Å_from_-1_to_-2": ["C4–V1 2.012 → 2.075", "C1–C6 3.408 → 3.352", "Si2–C7 1.837 → 1.787", "C7–C1 3.401 → 3.353", "Si3–C6 1.828 → 1.785", "Si1–C7 1.837 → 1.797", "Si4–C6 1.829 → 1.799", "C7–C5 3.320 → 3.348", "Si5–C6 1.828 → 1.800"], "shortest_distances_between_a_vacancy's_neighbours_Å": ["C–C 3.29 → 3.32 (3.08 in the perfect crystal)", "C–C 3.32 → 3.31 (3.08 in the perfect crystal)", "C–C 3.32 → 3.35 (3.08 in the perfect crystal)", "C–C 3.40 → 3.35 (3.09 in the perfect crystal)", "C–C 3.41 → 3.35 (3.09 in the perfect crystal)", "C–C 3.41 → 3.43 (3.09 in the perfect crystal)"], "columns": "atom | place at x = 0, in Å from the defect's middle | move to x = 1, in Å | moments at x = 0 and 1, in μB | Bader charges likewise", "nearest_atoms": ["V1 | -0.76 -0.44 1.21 | 0.02 0.02 -0.11 | -0.09 -0.04 | 1.69 1.69", "C1 | 0.74 0.43 0.93 | 0.03 0.02 -0.01 | 0.07 0.03 | -1.98 -1.98", "C2 | -0.76 -2.31 0.67 | 0.00 -0.01 0.00 | 0.00 0.00 | -2.55 -2.55", "C3 | -2.38 0.50 0.67 | -0.02 0.01 0.00 | 0.00 0.00 | -2.55 -2.56", "C4 | -0.79 -0.45 3.22 | 0.00 0.00 -0.04 | 0.00 0.00 | -2.55 -2.58", "C5 | 0.76 2.34 -1.89 | 0.00 0.06 -0.01 | 0.41 0.54 | -2.43 -2.30", "C6 | 2.41 -0.51 -1.89 | -0.01 0.03 0.03 | 0.42 0.08 | -2.43 -2.72", "C7 | -0.91 -0.53 -1.89 | 0.01 0.03 0.06 | 0.46 0.03 | -2.38 -2.75", "Si1 | -0.76 -2.23 -1.22 | -0.02 0.04 -0.02 | 0.04 0.01 | 2.87 2.87", "Si2 | -2.31 0.46 -1.22 | 0.00 -0.03 -0.01 | 0.04 0.00 | 2.87 2.87", "Si3 | 3.81 0.44 -1.21 | -0.01 -0.03 -0.01 | 0.04 0.01 | 2.86 2.87", "Si4 | 2.29 -2.21 -1.21 | 0.01 0.04 -0.02 | 0.04 0.01 | 2.86 2.86", "Si5 | 2.29 -0.44 -3.71 | 0.01 0.00 0.06 | 0.03 0.01 | 2.88 2.87", "Si6 | -0.77 -0.44 -3.72 | -0.01 0.00 0.09 | 0.04 0.00 | 2.87 2.85"]}, "curves_in_HSE06": {"columns": "x | Q in u½Å | the cell's energy in eV above its own minimum, of V_Si–v_Si(-1) | of V_Si–v_Si(-2). Brackets mark a point that the curve leaves out, as one charge's electrons are changing their state there or before it, and a dash one that wasn't obtained.", "points": ["-2.94 | -3.62 | 2.606 | –", "-2.21 | -2.72 | 1.417 | –", "-1.50 | -1.85 | 0.622 | –", "-0.72 | -0.88 | 0.137 | (0.625)", "0.00 | 0.00 | 0.000 | 0.305", "0.25 | 0.31 | 0.016 | 0.178", "0.50 | 0.62 | 0.067 | 0.081", "0.75 | 0.92 | 0.155 | 0.020", "1.00 | 1.23 | 0.279 | 0.000", "1.66 | 2.04 | 0.792 | 0.147", "2.32 | 2.86 | 1.593 | 0.608", "2.99 | 3.68 | (2.681) | 1.407", "3.68 | 4.53 | – | 2.607"]}, "host_crystal": {"primitive_cell_Å": ["3.0779 0.0000 0.0000", "-1.5390 2.6655 0.0000", "0.0000 0.0000 10.0772"], "supercell_matrix": [[0, 4, 0], [2, -1, -1], [-5, -2, 0]], "nearest_image_Å": 12.3, "means_over_directions_in_r²SCAN": {"optical_permittivity": 6.64, "static_permittivity": 10.0, "mean_longitudinal_optical_phonon_meV": 121}, "masses_of_one_band_and_valley_in_HSE06": {"electron": {"density_of_states": 0.35, "harmonic_mean": 0.34}, "hole": {"density_of_states": 1.6, "harmonic_mean": 0.68}}}, "notes_on_the_results": {"notes_with_values_in_HSE06_unless_they_name_another_method": ["In the search for starts V_Si–v_Si(-1) had another spin within 0.1 eV, so its spin is undecided.", "In the search for starts V_Si–v_Si(-2) had another spin within 0.1 eV, so its spin is undecided.", "At the other charge's structure V_Si–v_Si(-2) has a lower electronic state than the one whose values are given: by 0.11 eV in DD-r²SCAN (net spin 1 μB) and 0.41 eV in HISS (net spin 1 μB)."]}, "run_times": ["HSE06 relaxation and search for lower electronic states in our DFT code, 3 runs (159 atoms): 32 to 36 s each on one H100.", "HSE06 in our DFT code: both charges' relaxations, the points of both curves, and the searches for lower electronic states (159 atoms): 270 s on one H100.", "HSE06 relaxation of the perfect supercell, and band edges in the primitive cell, in our DFT code (160 atoms): 12 s on one H200.", "HSE06 electron–phonon couplings with the band edges in our DFT code (159 atoms): 167 s on one H100.", "DD-r²SCAN in our DFT code: both charges' relaxations, the points of both curves, and the searches for lower electronic states (159 atoms): 381 s on one H100.", "DD-r²SCAN relaxation of the perfect supercell, and band edges in the primitive cell, in our DFT code (160 atoms): 15 s on one H100.", "HISS in our DFT code: both charges' relaxations, the points of both curves, and the searches for lower electronic states (159 atoms): 364 s on one H100.", "HISS relaxation of the perfect supercell, and band edges in the primitive cell, in our DFT code (160 atoms): 33 s on one H200.", "r²SCAN in our DFT code: both charges' relaxations, the points of both curves, and the searches for lower electronic states (159 atoms): 1,396 s on 32 vCPUs (AMD EPYC 9755).", "r²SCAN relaxation of the perfect supercell, and band edges in the primitive cell, in our DFT code (160 atoms): 17 s on 32 vCPUs (AMD EPYC)."]}